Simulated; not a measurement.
{"formula": "Ca2Rh5InB2", "space_group": "P4/mbm", "property": "optical response and colour of a metal", "method": {"name": "r²SCAN", "program": "dft", "known_error": "In our tests on 21 metals, its reflectance near 633 nm missed the measured one by 4 percentage points in the median, but by 19 to 28 in copper, TiN and AuAl₂, and in an earlier test by 38 in VN."}, "notes": ["The spectrum is that of independent particles, without local fields or spin–orbit coupling. The free electrons' damping isn't calculated, but taken as 0.1 eV. The transitions between bands are smeared by 0.1 eV, and their lifetimes, which would smooth peaks and dips, are left out.", "A reflectance is a flat surface's at normal incidence, and the colour is that of its mirror reflection in daylight. They and ε are means over polarisations. The film is free-standing and has that mean ε, and the sunlight is AM1.5G. The sphere is far smaller than the wavelength, and a value for a range is a mean over photon energy.", "The lowest plasmon is taken as the first energy at which ε₁ rises through zero with an ε₂ under 2, or under 5 if that zero is sharp. The strongest peak of energy loss can lie far higher. Over 8 eV ε₁ often grazes zero, so the plasmon can be many eV wide, and another zero could have counted. Its energy hasn't been tested against measurement."], "values": {"unscreened_plasma_energy_of_free_electrons_eV": 3.58, "least_unscreened_plasma_energy_over_polarisations_eV": 3.28, "polarisation_of_plasmon_and_onset": "along c", "lowest_plasmon_eV": 12.74, "interband_onset_eV": null, "reflectance_percent": {"450 nm": 42, "550 nm": 46, "633 nm": 50, "650 nm": 50}, "permittivity_at_633_nm": {"ε1": 0.31, "ε2": 16}, "interband_ε2": {"0.5 eV": 76, "0.75 eV": 29, "1 eV": 27, "1.25 eV": 19, "1.5 eV": 15, "2 eV": 16, "3 eV": 11, "5 eV": 7.4}, "colour_CIELAB": {"L*": 74, "a*": 3, "b*": 5, "C*": 5}, "sunlight_absorbed_by_an_opaque_piece_percent": 46, "daylight_through_a_10_nm_film_percent": 33, "width_of_hyperbolic_range_eV": 0.0, "absorption_of_a_small_sphere_in_water_um2_per_um3": {"400 to 700 nm": 18, "700 to 1350 nm": 7.5}, "mean_interband_ε2_from_800_to_2500_nm": 29}, "structure": {"cell": {"a": 9.824, "c": 3.026}, "sites": [["Ca", "4g", 0.1775, 0.6775, 0], ["Rh", "2c", 0, 0.5, 0.5], ["Rh", "8j", 0.0694, 0.2287, 0.5], ["In", "2a", 0, 0, 0], ["B", "4g", 0.3786, 0.8786, 0]], "relaxed_in": "r²SCAN", "starting_structure": "a calculated one from the Alexandria database"}, "ground_state": {"method": "r²SCAN", "program": "dft", "energy_above_hull_meV_per_atom": 0, "magnetic_order": "none"}, "notes_on_the_results": {"notes": ["The free electrons' plasma energy is 3.58 eV (3.3 across c and 4.1 along c). The plasmon is given for light polarised along c, where the crystal conducts best. That polarisation's ε₁ first rises through zero at 2.06 eV, but with an ε₂ of 9.9 that is too damped to count as a plasmon. The lowest zero that is sharp, or has little loss, is the plasmon at 12.74 eV.", "Up to 8 eV, the mean ε₂ of the transitions between bands has a local peak of 8.8 at 6.0 eV. For light polarised along c, the ε₂ of the transitions between bands is already over 1 at 0.3 eV, the lowest energy that is looked at, so no onset is given. A clear window, in which it stays under 1 just above the plasmon, is looked for only where the plasmon lies under 5 eV.", "At 633 nm, by axis, ε is 1.2 + 19i across c and −1.5 + 12i along c. Depending on the polarisation, it reflects 51% across c and 48% along c, a contrast of 4 points by the unrounded values.", "The absorption of a small sphere of it in water has no strong, clear peak between 0.5 and 5 eV, but rises to 52 μm² per μm³ by 5 eV. The sphere's plasmon needs ε₁ near −3.5 and a small ε₂.", "From 1.51 eV to 2.03 eV, ε₁ is negative for one polarisation and positive for another, and that is the widest of several such stretches. But to count as hyperbolic it has to be larger in size than ε₂ in both, and no such range is 0.05 eV wide. Within that stretch it comes nearest at 1.87 eV, where ε is 2.5 + 18i across c and −1.9 + 14i along c."]}, "run_times": {"this_property": ["r²SCAN single point with independent-particle optics (20 atoms, 224 k-points, 112-point k-mesh for the optics, 286 bands, k·p interpolation between the k-points): 3.9 min on 4 vCPUs (AMD EPYC)."]}}